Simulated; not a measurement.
{"formula": "AgCuPS4", "space_group": "I-4", "property": "phonon spectrum", "method": {"name": "harmonic phonons by finite displacements in r²SCAN", "program": "The DFT code for the forces and phonopy 4.13 for the dynamical matrices, with our own scripts for the force constants, their interpolation and the sums", "known_error": "In our tests on crystals that r²SCAN makes metals without moments, the entropy at 298 K was typically 2% from the measured one and at worst 13% too low (13 crystals), the highest optical frequency at Γ, without any longitudinal shift, typically 4% and at worst 14% (14), and the zone's boundary wasn't tested. Those tests had phonopy's usual interpolation, and not this one, which hasn't been tested against measurement. It's least sure for the softest sound waves, which it can make too stiff or too soft, and so for the displacements, above all in layers, chains or molecules."}, "notes": ["The force constants are from frozen waves at 4 distinct wavevectors, on a superlattice that is at least 11 Å across. The softest waves were calculated again with more k-points.", "The electrons are smeared by 0.15 eV, which weakens any anomaly that comes from the Fermi surface.", "The sums over the modes are given whether or not the crystal survives to each temperature, and leave out anharmonicity, thermal expansion and the electrons' part.", "The k-points can move a metal's low modes far: in our tests a denser mesh raised one by half in one metal, and made a large imaginary one real in another.", "An instability that the Fermi surface causes between the calculated wavevectors could be missed, as could a weak one to a uniform strain.", "The Debye temperature is that of a Debye spectrum with the same mean frequency, and can lie far from the usual one, which rests on the sound waves.", "Wavevectors q are in the reciprocal axes of the conventional cell."], "values": {"has_imaginary_modes": false, "highest_frequency_cm-1": 543, "optical_frequencies_at_gamma_cm-1": [49, 73, 73, 131, 131, 135, 179, 209, 209, 240, 269, 317, 319, 319, 408, 492, 531, 531], "frequencies_at_zone_boundary_cm-1": {"q = (1/2, 0, 1/2)": [25, 50, 58, 64, 86, 88, 108, 121, 156, 182, 186, 211, 230, 265, 312, 317, 321, 407, 492, 524, 532], "q = (0, 0, 1)": [31, 52, 52, 82, 82, 99, 112, 112, 143, 182, 207, 207, 222, 254, 313, 313, 322, 400, 479, 543, 543], "q = (1/2, 1/2, 0)": [32, 55, 66, 68, 84, 89, 103, 119, 174, 176, 186, 194, 232, 267, 313, 314, 321, 408, 500, 512, 524]}, "dispersion_cm-1": {"(ζ, 0, 0)": {"ζ = 0": [0, 0, 0, 49, 73, 73, 131, 131, 135, 179, 209, 209, 240, 269, 317, 319, 319, 408, 492, 531, 531], "ζ = 1/4*": [24, 31, 46, 62, 69, 82, 114, 126, 149, 179, 198, 209, 237, 268, 315, 318, 321, 408, 493, 527, 530], "ζ = 1/2*": [32, 50, 58, 70, 81, 89, 109, 118, 157, 180, 189, 210, 230, 266, 314, 316, 320, 407, 492, 524, 532], "ζ = 3/4*": [33, 53, 59, 78, 80, 96, 103, 116, 153, 179, 202, 208, 224, 259, 312, 314, 322, 402, 484, 535, 539], "ζ = 1": [31, 52, 52, 82, 82, 99, 112, 112, 143, 182, 207, 207, 222, 254, 313, 313, 322, 400, 479, 543, 543]}, "(ζ, ζ, 0)": {"ζ = 0": [0, 0, 0, 49, 73, 73, 131, 131, 135, 179, 209, 209, 240, 269, 317, 319, 319, 408, 492, 531, 531], "ζ = 1/8*": [17, 23, 38, 54, 74, 75, 120, 127, 146, 179, 205, 208, 238, 268, 315, 318, 321, 408, 492, 529, 530], "ζ = 1/4*": [27, 42, 57, 67, 77, 86, 109, 118, 159, 179, 194, 204, 234, 267, 314, 316, 322, 408, 495, 522, 528], "ζ = 3/8*": [31, 56, 60, 70, 84, 91, 103, 115, 170, 180, 185, 199, 232, 267, 314, 314, 322, 409, 498, 515, 525], "ζ = 1/2": [32, 55, 66, 68, 84, 89, 103, 119, 174, 176, 186, 194, 232, 267, 313, 314, 321, 408, 500, 512, 524]}, "(0, 0, ζ)": {"ζ = 0": [0, 0, 0, 49, 73, 73, 131, 131, 135, 179, 209, 209, 240, 269, 317, 319, 319, 408, 492, 531, 531], "ζ = 1/4*": [22, 22, 33, 51, 73, 73, 128, 128, 136, 179, 209, 209, 238, 267, 318, 319, 319, 406, 490, 533, 533], "ζ = 1/2*": [39, 40, 40, 71, 75, 75, 122, 122, 139, 180, 209, 209, 231, 261, 317, 317, 320, 403, 485, 537, 537], "ζ = 3/4*": [34, 50, 50, 79, 79, 92, 115, 115, 142, 182, 208, 208, 225, 256, 314, 314, 322, 401, 481, 541, 541], "ζ = 1": [31, 52, 52, 82, 82, 99, 112, 112, 143, 182, 207, 207, 222, 254, 313, 313, 322, 400, 479, 543, 543]}}, "density_of_states": {"bin_width_cm-1": 40, "percent_of_modes": [6, 15, 16, 4, 11, 10, 5, 11, 4, 0, 5, 0, 6, 9]}, "mean_frequency_cm-1": 226, "mean_frequency_by_element_cm-1": {"Ag": 77, "Cu": 131, "P": 380, "S": 248}, "debye_temperature_of_the_mean_frequency_K": 433, "widest_gap_cm-1": 78, "branch_groups": [{"branches": 12, "range_cm-1": [0, 211], "kinetic_energy_percent": {"S": 47, "Ag": 24, "Cu": 22}}, {"branches": 1, "range_cm-1": [222, 240], "kinetic_energy_percent": {"S": 69, "P": 29}}, {"branches": 1, "range_cm-1": [254, 269], "kinetic_energy_percent": {"S": 85, "Cu": 13}}, {"branches": 3, "range_cm-1": [309, 322], "kinetic_energy_percent": {"S": 88}}, {"branches": 1, "range_cm-1": [400, 409], "kinetic_energy_percent": {"S": 100}}, {"branches": 1, "range_cm-1": [479, 500], "kinetic_energy_percent": {"P": 57, "S": 42}}, {"branches": 2, "range_cm-1": [512, 543], "kinetic_energy_percent": {"P": 61, "S": 39}}], "zero_point_energy_meV_per_atom": 41.9, "vibrational_free_energy_meV_per_atom": {"50 K": 41, "100 K": 37, "200 K": 18, "298 K": -10, "600 K": -137, "1000 K": -364}, "vibrational_entropy_J_per_K_mol_atoms": {"50 K": 5.0, "100 K": 12.0, "200 K": 23.4, "298 K": 31.7, "600 K": 47.9, "1000 K": 60.4}, "isochoric_heat_capacity_J_per_K_mol_atoms": {"50 K": 7.3, "100 K": 13.2, "200 K": 19.4, "298 K": 21.9, "600 K": 24.1, "1000 K": 24.6}, "isochoric_specific_heat_at_298_K_J_per_g_K": 0.464, "mean_on_site_force_constant_N_per_m": {"Ag": 58, "Cu": 84, "P": 319, "S": 151}, "rms_displacement_along_one_axis_at_298_K_Å": {"Ag": 0.176, "Cu": 0.134, "P": 0.109, "S": 0.133}, "rms_displacement_along_one_axis_at_0_K_Å": {"Ag": 0.054, "Cu": 0.053, "P": 0.049, "S": 0.058}, "rms_displacement_by_axis_at_298_K_Å": {"Ag": {"c": 0.24, "perpendicular to c": 0.132}, "Cu": {"c": 0.154, "perpendicular to c": 0.123}, "P": {"c": 0.108, "perpendicular to c": 0.109}, "S": {"c": 0.148, "perpendicular to c": 0.124}}}, "structure": {"cell": {"a": 5.926, "c": 8.62}, "sites": [["Ag", "2a", 0, 0, 0], ["Cu", "2b", 0, 0, 0.5], ["P", "2c", 0, 0.5, 0.25], ["S", "8g", 0.1926, 0.2729, 0.3713]], "relaxed_in": "r²SCAN", "starting_structure": "a calculated one from the Alexandria database"}, "ground_state": {"method": "r²SCAN", "program": "dft", "energy_above_hull_meV_per_atom": 23, "magnetic_order": "none"}, "notes_on_the_results": {"notes": ["For the interpolation, each force constant is shared among its pair's periodic images, with weights that fall as the seventh power of their distance, and the shares are then adjusted to meet Born and Huang's conditions of rotational invariance and zero stress. That leaves the modes at the superlattice's own wavevectors as they were calculated.", "The zone's boundary is listed only where a wave doubles the cell. The softest mode there has 71% of its kinetic energy on Ag, 15% on S and 11% on Cu, and moves the atoms mostly along c. Ag moves furthest.", "The dispersion's lines are in the reciprocal axes of the conventional cell, and run from Γ up to the wave that doubles the primitive cell. A point with * is interpolated, which is least sure for the lowest branches, and can make a real mode imaginary, or an imaginary one real."]}, "run_times": {"this_property": ["r²SCAN single point (7 atoms, 576 k-points): 24 s on 4 vCPUs (AMD EPYC).", "r²SCAN single point, 72 runs: from 12 s (7 atoms, 576 k-points) to 1.7 min (14 atoms, 768 k-points) on 16 vCPUs, summing to 45 min.", "phonopy, phonon spectrum and thermal properties from given force constants (7 atoms): 2 s on 4 vCPUs (Intel Xeon).", "phonopy, phonon spectrum and thermal properties from given force constants (7 atoms): 3 s on 1 vCPU (Intel Xeon).", "phonopy, phonon density of states from given force constants (7 atoms): 1 s on 1 vCPU (Intel Xeon).", "phonopy, phonon dispersion from given force constants (7 atoms): 1 s on 1 vCPU (Intel Xeon).", "Together these used 12 vCPU-hours."]}}